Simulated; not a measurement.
{"material": "amorphous La₃₂Zr₂₉Mg₂₁Hf₁₈ oxide", "nominal_atomic_percent": {"Hf": 6.84, "La": 12.17, "Mg": 7.98, "O": 61.98, "Zr": 11.03}, "how_its_cells_were_made": "The learned potential PET-MAD-S 1.6 cooled 6 melts of about 100 atoms (starting temperature 3900 to 4500 K) at 86 to 99 K/ps, with its pressure corrected to DFT's, to 45% of their starting temperature, and then to 300 K in a few ps. VASP, in r²SCAN+rVV10 without spin, then relaxed each glass's atoms and volume at 0 K. Springs kept the hot anions from pairing. So fast a quench leaves more disorder than a real glass has, and the composition may really crystallise or unmix.", "cells": 6, "density": {"method": "The volume that VASP's r²SCAN+rVV10 gave after the learned potential's quench.", "known_error": "It was 4% from the measured density (root mean square) in 45 oxide glasses and dense films.", "g_per_cm3": 6.14}, "thermal_conductivity": {"method": "Calculated by the harmonic theory of Allen and Feldman, in r²SCAN+rVV10 without spin, by our plane-wave PAW DFT code. That relaxed each cell's atoms again at its volume, to 0.003 eV/Å, and found its force constants by perturbation theory, at 500 eV and Γ. They were interpolated to 4×4×4 wavevectors, with the long-ranged forces of the Born charges. A mode's diffusivity sums its couplings to the others by the heat flux, and we gave that sum's delta function a Gaussian's standard deviation of 1 to 1.1 meV, which is four spacings of the lower half of the modes. The modes have Bose–Einstein statistics, and the structure is frozen at every temperature. Anharmonicity, the long free paths of sound waves, any electrons' heat and a film's interfaces are left out.", "known_error": "It usually reads low, and it failed its check on films. For about 55 bulk oxide glasses at room temperature, it gave a median 0.8 of the measured value, and 0.65 to 1.1 for eight in ten. About a quarter of those were measured as diffusivities, which we multiplied by our own heat capacities. For 19 oxide and nitride films the median was 0.8 too, but that range was 0.5 to 1.6, and it predicted the changes between one laboratory's films no better than assuming none. In–Zn and In–Ga–Zn oxides read 0.45 to 0.75, and no oxide of Hf or Zr could be checked. Other temperatures are nearly unchecked, and the cold values can be much lower still, as Si₃N₄'s was at 100 K.", "numerical_tests": "In tests on three to fourteen oxide cells each, other k-points, a higher cutoff or HSE06 moved the value at 300 K by under 2%. Twice the atoms moved Al₂O₃'s by 2%, and SiO₂'s by −1 ± 8%. VASP's force constants, with our own sum, agreed within 3% in two cells.", "cautions": ["Some of these results are doubtful; see the notes after them."], "at_300_k_w_per_m_k": 0.815, "its_standard_error_over_the_cells": 0.01, "by_cell_at_300_k_w_per_m_k": {"1": 0.77, "2": 0.852, "3": 0.812, "4": 0.796, "5": 0.816, "6": 0.841}, "thermal_diffusivity_at_300_k_mm2_per_s": 0.344, "by_temperature_w_per_m_k": {"100 K": 0.406, "150 K": 0.567, "200 K": 0.681, "250 K": 0.76, "300 K": 0.815, "400 K": 0.88, "500 K": 0.915, "600 K": 0.935}, "notes_on_the_results": {"cautions": ["In cell 5, some interpolated modes away from Γ are imaginary, and are left out."]}}, "minimum_thermal_conductivity": {"method": "Cahill and Pohl's formula, for comparison, with the speeds of sound from Voigt's averages of VASP's r²SCAN+rVV10 elastic constants. For those a learned potential proposed how the ions follow a strain.", "known_error": "For about 75 oxides and nitrides, the value at 300 K was a median 1.0 times the measured one, and 0.7 to 1.6 for eight in ten. Such cells' Young's moduli average about a fifth under the measured ones, so the speeds are probably a tenth low.", "longitudinal_and_transverse_speeds_km_per_s": [5.19, 2.66], "at_300_k_w_per_m_k": 0.91, "at_high_temperature_w_per_m_k": 1.0}, "thermodynamics": {"method": "Our harmonic sums over the same r²SCAN+rVV10 modes of our DFT code, at constant volume.", "known_error": "They weren't checked against measurements. They leave out anharmonicity, expansion, the glass transition and the configurational entropy.", "heat_capacity_j_per_g_k": {"100 K": 0.164, "150 K": 0.247, "200 K": 0.309, "250 K": 0.354, "300 K": 0.385, "400 K": 0.424, "500 K": 0.445, "600 K": 0.457}, "vibrational_entropy_at_300_k_j_per_k_and_mole_of_atoms": 21.1, "zero_point_energy_mev_per_atom": 62.3}, "vibrations": {"method": "Our sums over the same harmonic r²SCAN+rVV10 modes and Allen–Feldman diffusivities of our DFT code, with the cells pooled. A participation ratio is 1 where all atoms share a mode's energy equally.", "known_error": "They weren't checked against measurements. In four cells of various glasses, VASP's wavenumbers agreed within about 5 cm⁻¹ (root mean square). So small a cell describes the lowest band poorly, and overstates a localised mode's participation ratio.", "columns": ["per cent of the modes", "their mean diffusivity in mm²/s", "per cent of the conductivity at 300 K", "their mean participation ratio at Γ", "per cent of the infrared intensity at Γ, by the Born charges of every cell"], "by_wavenumber_per_cm": {"0 to 50": [1.8, 0.887, 5.8, 0.16, 0.2], "50 to 100": [8.3, 0.489, 14.9, 0.21, 1.4], "100 to 150": [10.0, 0.395, 14.1, 0.27, 2.7], "150 to 200": [9.0, 0.341, 10.7, 0.37, 5.1], "200 to 250": [8.9, 0.299, 8.9, 0.41, 8.9], "250 to 300": [8.9, 0.308, 8.8, 0.41, 12.9], "300 to 350": [8.7, 0.316, 8.3, 0.39, 16.7], "350 to 400": [8.1, 0.32, 7.4, 0.39, 12.9], "400 to 450": [8.0, 0.3, 6.3, 0.35, 12.7], "450 to 500": [7.2, 0.278, 4.9, 0.33, 10.0], "500 to 550": [6.3, 0.285, 4.0, 0.31, 6.2], "550 to 600": [4.9, 0.264, 2.6, 0.28, 4.5], "600 to 650": [3.2, 0.252, 1.5, 0.25, 2.7], "650 to 700": [2.9, 0.239, 1.1, 0.21, 1.3], "700 to 750": [2.6, 0.144, 0.6, 0.15, 1.0], "750 to 800": [1.1, 0.055, 0.1, 0.07, 0.6], "800 to 850": [0.1, 0.031, 0.0, 0.03, 0.1]}}, "dielectric_response": {"method": "Perturbation theory in r²SCAN+rVV10 by our DFT code, on a shifted 2×2×2 mesh, with the ions' part from the harmonic modes at Γ. One soft mode can dominate that part in a cell, so these are medians over every cell.", "known_error": "These weren't themselves checked against measurements. In 356 oxide cells both constants were a median 2% above those of a method in VASP, whose static constant erred by about 25% against measured oxides. That one was 1.6 to 1.8 times too high for five of nine films with much La or Zr, and only 0.4 to 0.6 of the four highest measured constants, those of Nb₂O₅, SrTa₂O₆, LaLuO₃ and a bismuth borate.", "electronic_dielectric_constant": 4.18, "static_dielectric_constant": 21.8, "mean_born_charges_e": {"Hf": 4.78, "La": 4.16, "Mg": 2.07, "O": -2.48, "Zr": 4.86}}, "run_times": ["r²SCAN+rVV10 relaxation, perturbation theory with a field and Allen–Feldman sums in our DFT code, 6 runs (97 to 100 atoms): 652 to 890 s each on 16 vCPUs (AMD EPYC)."]}